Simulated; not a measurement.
{"formula": "La8MgN5", "space_group": "C2/m", "property": "orbital make-up of the electronic states", "method": {"name": "r²SCAN, with Löwdin's projections of the states", "program": "our DFT code", "known_error": "In our tests on 61 crystals, our DFT code and VASP agreed within 0.05 eV on a centre and 1 point on a share nine times in ten, but another choice of orbitals often changes a share by 10 to 60% of itself, and typically moves a centre by 0.1 eV, or by 0.3 for an early metal's d and 0.7 for a metal's p."}, "notes": ["Our DFT code projects the states on free atoms' orbitals, made orthogonal by Löwdin's method, and our own script averages over energy, so counts and shares are approximate.", "The remaining notes are on the crystal's structure and ground state.", "r²SCAN can give a metal moments that are too large, or that the real one lacks, and can choose the wrong order."], "caution": "The crystal's structure or ground state is in some doubt; see the notes after the results.", "values": {"filled_shells": null, "shares_at_the_fermi_level_percent": null}, "structure": {"cell": {"a": 19.32, "b": 3.671, "c": 9.603, "beta": 104.46}, "sites": [["La", "4i", 0.0772, 0, 0.651], ["La", "4i", 0.2632, 0, 0.3418], ["La", "4i", 0.331, 0, 0.0101], ["La", "4i", 0.4095, 0, 0.6592], ["Mg", "2a", 0, 0, 0], ["N", "2d", 0, 0.5, 0.5], ["N", "4i", 0.1658, 0, 0.4885], ["N", "4i", 0.2046, 0, 0.8508]], "relaxed_in": "r²SCAN", "starting_structure": "a calculated one from the Alexandria database"}, "ground_state": {"method": "r²SCAN", "program": "our DFT code", "energy_above_hull_meV_per_atom": 51, "magnetic_order": "ferromagnetic", "kind_of_order_is_decided_in_this_method": false}, "notes_on_the_results": {"notes": ["A run for this analysis departs from the ground state's: a moment differs by 0.19 μB. So one of the two isn't converged, or they are in different states. For that reason its figures, which follow, don't count as the crystal's values. Filled states per atom, of the shells that this analysis covers, with their centre, and in brackets their mean energies around the 10% and the 90% mark: La 5d, 1.8 electrons at −2.09 eV (−3.72 to −0.22); La 4f, 0.2 electrons at −2.16 eV (−3.58 to −0.20); N 2p, 3.9 electrons at −3.10 eV (−3.80 to −2.47). Energies are from the Fermi level, and states are counted down to −12 eV. A shell may have gaps between its marks, and a little weight in a distant band can pull either one far out. The d shell of La is wide enough to take in part of its neighbours' states, so its count can be too high. The f shell of La is empty in the free atom, so what is counted in it is mixed in from other states, and depends much on the projection.", "A run for this analysis departs from the ground state's: a moment differs by 0.19 μB. So one of the two isn't converged, or they are in different states. For that reason its figures, which follow, don't count as the crystal's values. States at the Fermi level, per eV and per atom of each element: La 5d 0.503, La 4f 0.057 and N 2p 0.073. So the states there are 68% La 5d, 8% La 4f, 6% N 2p and 18% in other orbitals. The d shell of La is wide enough to take in part of its neighbours' states, so its share can be too high. The f shell of La is empty in the free atom, so its share depends much on the projection. All the states, of both spins, per eV and atom: 0.420 at the Fermi level. Below it they average 0.691 over 0.3 eV and 0.434 over 1.5 eV, and above it 0.663 and 0.784. Averaged over about 0.1 eV, the curve that gives those means has 0.710 at its own Fermi level, so the figures at the Fermi level depend much on how the states are smeared and sampled. Within 1.5 eV of the Fermi level, and averaged over about 0.1 eV, that density is highest (0.96) at the upper end of that range. It is lowest (0.012) at −1.30 eV.", "The remaining notes are on the crystal's structure and ground state.", "The magnetic order is undecided, since a rougher run with opposed spins, which are slight within the atomic spheres, ended near or below parallel spins and wasn't followed up."]}, "run_times": {"this_property": ["Our DFT code, r²SCAN single point with density of states, 3 runs (14 atoms, 2,268-point k-mesh for the density of states, spin-polarised): from 8.2 min (400 k-points) to 18 min (1,350 k-points) on 16 vCPUs (AMD EPYC), summing to 43 min.", "Our DFT code, r²SCAN single point with density of states (14 atoms, 400 k-points, 2,268-point k-mesh for the density of states, spin-polarised): 10 min on 32 vCPUs (AMD EPYC).", "Together these used 17 vCPU-hours."]}}